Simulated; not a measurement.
{"formula": "NaCo3(HAsO4)2(AsO4)", "space_group": "C2/c", "property": "effective masses", "method": {"name": "r²SCAN+U without spin–orbit coupling or phonons, as the bare bands' conductivity masses, averaged over each edge's carriers at 300 K", "program": "The DFT code and BoltzTraP2 26.3.1"}, "notes": ["A carrier's mass is the harmonic mean over directions.", "The distance to the next band is the least at one k-point, among the states within 0.1 eV of the edge.", "The masses are averaged over magnetic domains.", "The moments are held in their order, which a real crystal may have lost at 300 K. Another order, even of nearly the same energy, can halve or double a heavy mass.", "These masses can depend strongly on the U, and with the same U two codes differed by a quarter in one of our tests. Real carriers in such a crystal may hop as small polarons, which are left out.", "The remaining notes are on the crystal's structure and ground state.", "In our tests on oxides, the gap in r²SCAN with a U missed measured ones by 0.5 eV on average, and was about as often too wide as too narrow.", "r²SCAN+U can choose the wrong magnetic order, or give one to a crystal that really has none."], "caution": "Some of these results are doubtful; see the notes after them.", "structure": {"cell": {"a": 12.037, "b": 12.39, "c": 6.789, "beta": 113.03}, "sites": [["Na", "4e", 0, -0.0065, 0.25], ["Co", "4e", 0, 0.7166, 0.25], ["Co", "8f", 0.2062, 0.1617, 0.6151], ["H", "8f", 0.1145, 0.4941, 0.8068], ["As", "4e", 0, 0.3146, 0.25], ["As", "8f", 0.2173, 0.1145, 0.1117], ["O", "8f", 0.0341, 0.2379, 0.4745], ["O", "8f", 0.1167, 0.3973, 0.2726], ["O", "8f", 0.1316, 0.4087, 0.8377], ["O", "8f", 0.1461, 0.0037, 0.5957], ["O", "8f", 0.152, 0.1773, 0.8737], ["O", "8f", 0.2124, 0.1878, 0.3152]], "relaxed_in": "r²SCAN+U (U = 2.3 eV on Co)", "starting_structure": "a calculated one from the Materials Project"}, "values": {"electron_mass_mₑ": 0.42, "electron_masses_by_direction_mₑ": {"at 17° from the normal to the ab plane": 0.4, "along b": 0.41, "at 17° from a": 0.45}, "electron_density_of_states_mass_mₑ": 0.41, "effective_density_of_conduction_states_at_300_K_per_cm3": 6.6e+18, "distance_to_the_next_conduction_band_of_its_spin_eV": 0.24, "hole_mass_mₑ": 18, "hole_masses_by_direction_mₑ": {"at 3° from [10−1]": 10, "along b": 20, "at 26° from the normal to the ab plane": 41}, "hole_density_of_states_mass_mₑ": 10, "effective_density_of_valence_states_at_300_K_per_cm3": 8.2e+20, "distance_to_the_next_valence_band_of_its_spin_eV": 0.0}, "ground_state": {"method": "r²SCAN+U", "program": "dft", "energy_above_hull_meV_per_atom": 0, "magnetic_order": "antiferromagnetic"}, "notes_on_the_results": {"notes": ["The magnetic cell is twice as large as the crystal's primitive cell. That folds the bands, so the next band can be the same one, brought from another wavevector.", "The interpolation failed our checks on a uniform k-mesh of 60 points, so these masses are from one of 192, with any finer points near the band edges."], "on_the_method": {"known_error": "We have no test on magnets or on bands as narrow as its holes', whose masses depend strongly on the functional and the U, and whose real carriers often hop as small polarons."}}, "run_times": {"this_property": ["r²SCAN+U single point with band energies, 21 runs (84 atoms, 48 k-points, spin-polarised): from 2.4 min (bands at 31 k-points) to 9.8 min (bands at 149 k-points) on 16 vCPUs, summing to 2.3 h.", "BoltzTraP2, band interpolation and Boltzmann transport, 2 runs (84 atoms, 30 bands): 10 s (353 irreducible k-points) and 30 s (1,164 irreducible k-points) on 4 vCPUs (AMD EPYC).", "Together these used 37 vCPU-hours."]}}